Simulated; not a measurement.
{"formula": "Ag2Cr3TaS8", "space_group": "P2/m", "property": "magnetic ordering temperature, exchange couplings and magnons", "method": {"name": "r²SCAN fit to collinear orders' energies, with a classical Monte Carlo", "program": "The DFT code and UppASD 6.0.2", "known_error": "On insulators in our tests, it came within a quarter of the measured ordering temperature for 8 of 17, and was mostly too high."}, "notes": ["The couplings are from the energies of collinear orders, with the relaxed crystal held. 25 runs were made, in cells of up to 28 atoms. The k-meshes have 36 to 72 points.", "The magnons are from linear spin-wave theory without anisotropy.", "The Curie–Weiss temperature is much rougher than an ordering temperature, and can have the wrong sign where couplings compete.", "A coupling's neighbours are the number of such pairs that an atom of its first site has, on average.", "With the same couplings, quantum spins S would have mean-field and Curie–Weiss temperatures (S + 1)/S times as large as these classical ones.", "For Cr, Mn, Fe and Ni, r²SCAN's couplings are about 1.2 to 2.2 times too strong (judging by Alaei et al., arXiv:2504.15764). Classical spins order too low, which partly hides that in the temperature.", "An element's sites are numbered as they come in the structure.", "The values leave out spin–orbit coupling.", "The remaining notes are on the crystal's structure and ground state.", "r²SCAN can choose the wrong magnetic order, or give one to a crystal that really has none."], "caution": "The crystal's structure or ground state is in some doubt; see the notes after the results.", "structure": {"cell": {"a": 6.023, "b": 6.927, "c": 6.454, "beta": 90.78}, "sites": [["Ag", "2i", 0, 0.2242, 0], ["Cr", "1g", 0.5, 0, 0.5], ["Cr", "2k", 0, 0.2535, 0.5], ["Ta", "1h", 0.5, 0.5, 0.5], ["S", "2m", 0.1702, 0, 0.7003], ["S", "2n", 0.1708, 0.5, 0.7207], ["S", "4o", 0.3295, 0.2473, 0.2868]], "relaxed_in": "r²SCAN", "starting_structure": "a calculated one from the Materials Project"}, "values": {"neel_temperature_K": 92, "mean_field_temperature_K": 153, "curie_weiss_temperature_K": 46, "model_keeps_the_order": true, "magnon_bandwidth_meV": 36, "fastest_magnon_speed_km_per_s": 7.3, "slowest_magnon_speed_km_per_s": 1.8, "mean_spins_with_what_they_induce_μB": {"Cr1": 3.0, "Cr2": 3.0}, "chief_couplings": [{"pair": "Cr2–Cr2", "distance_Å": 3.41, "neighbours": 1, "spins": "opposed", "J_meV": -6.8}, {"pair": "Cr2–Cr2", "distance_Å": 3.51, "neighbours": 1, "spins": "parallel", "J_meV": 11.3}, {"pair": "Cr2–Cr2", "distance_Å": 6.45, "neighbours": 2, "spins": "opposed", "J_meV": -0.32}, {"pair": "Cr2–Cr2", "distance_Å": 6.93, "neighbours": 2, "spins": "opposed", "J_meV": -3.9}, {"pair": "Cr2–Cr2", "distance_Å": 6.93, "neighbours": 2, "spins": "opposed", "J_meV": -1.5}, {"pair": "Cr2–Cr2", "distance_Å": 6.97, "neighbours": 2, "spins": "parallel", "J_meV": -1.6}, {"pair": "Cr2–Cr2", "distance_Å": 7.3, "neighbours": 2, "spins": "parallel", "J_meV": -0.5}, {"pair": "Cr1–Cr2", "distance_Å": 3.49, "neighbours": 4, "spins": "parallel", "J_meV": 7.3}, {"pair": "Cr1–Cr2", "distance_Å": 5.98, "neighbours": 4, "spins": "opposed", "J_meV": 0.6}, {"pair": "Cr1–Cr2", "distance_Å": 7.3, "neighbours": 4, "spins": "opposed", "J_meV": -0.33}, {"pair": "Cr1–Cr1", "distance_Å": 6.02, "neighbours": 2, "spins": "parallel", "J_meV": 2.1}, {"pair": "Cr1–Cr1", "distance_Å": 6.93, "neighbours": 2, "spins": "opposed", "J_meV": -3.9}]}, "ground_state": {"method": "r²SCAN", "program": "dft", "energy_above_hull_meV_per_atom": 17, "magnetic_order": "antiferromagnetic"}, "notes_on_the_results": {"notes": ["They are fitted to E = −Σ J e·e over pairs of unit vectors, so a positive J favours parallel spins. There are 15 couplings, out to 7.3 Å, which take in those of longer bonds. Of the couplings, 3 are too small to tell from none, and taken as none. The fit misses the energies by 0.17 meV per spin, where those energies span 34 meV per spin.", "All of one atom's couplings add up to: Cr1 +40.1, Cr2 +39.3 meV. In such a sum each counts as positive where it favours this order. In the model, parallel spins lie 14 meV per spin above this order, with the structure held.", "In the model this order is stable against every small turn, so no spiral, canting or other order lies lower.", "The remaining notes are on the crystal's structure and ground state.", "The crystal lies 17 meV per atom above another structure of this formula, one from the Materials Project in space group Pmna.", "Without a U, the gap in r²SCAN of a compound with moments on an open d shell can be several times too narrow."]}, "run_times": {"this_property": ["r²SCAN single point, 23 runs (28 atoms, spin-polarised): from 8 s (45 k-points) to 50 s (36 k-points) on 16 vCPUs, summing to 10 min.", "r²SCAN single point, 2 runs (14 atoms, 72 k-points, spin-polarised): 29 to 30 s each on 4 vCPUs (Intel Xeon).", "UppASD, classical Heisenberg Monte Carlo temperature scan with the model's ground state and spin waves (6 spins and 52 couplings per cell, supercells of some thousands of spins): 25 s on 16 vCPUs (AMD EPYC).", "Together these used 3.0 vCPU-hours."]}}